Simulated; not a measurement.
{"series": "Exchange of H in MH4 with NH3, in the gas", "what_changes": "the central atom, M", "about": "These values are gathered from the members' own records, and the series may have further members that aren't given here. A pair of members is compared in the methods that have both. The methods disagree on it if two put it in opposite orders, each by more than any stated margin, and it's otherwise too close to tell if one is within that margin. Signs are counted likewise. A percentage is null where the mean size is within the margin. Agreement between methods doesn't show that they're right.", "quantities": [{"quantity": "the reaction's enthalpy at 298 K, in kJ/mol", "methods_and_checks": ["Single points, in Gaussian bases, on PBE0-D3(BJ) structures, with shared vibrational and spin–orbit terms. CCSD(T) is in a triple-zeta basis, with MP2's correction to quadruple zeta. A member may never have been made. The check that follows covers only the members that are marked as within it. On 30 measured exchange enthalpies (nearly all the mean, per ligand, of replacing all of a centre's halides, methyls or hydrides with HF or water), ωB97M-V is off by a mean of 5 kJ/mol (11%), and passes the marks that were set beforehand."], "members": [{"member": "TiH4", "ωB97M-V": -126.6, "PBE0-D3(BJ)": -130.0, "r²SCAN-D4": -142.6, "ωB97M(2)": -139.0, "CCSD(T)": -139.4}, {"member": "ZrH4", "ωB97M-V": -127.7, "PBE0-D3(BJ)": -127.0, "r²SCAN-D4": -136.6, "ωB97M(2)": -133.5, "CCSD(T)": -132.6}, {"member": "HfH4", "ωB97M-V": -132.7, "PBE0-D3(BJ)": -131.7, "r²SCAN-D4": -143.2, "ωB97M(2)": -138.4, "CCSD(T)": -140.5}, {"member": "VH4", "note": "CCSD(T) is unsure for VH4, whose T1 diagnostic is 0.046. CCSD(T) is unsure for VH3(NH2), whose T1 diagnostic is 0.041.", "ωB97M-V": -127.4, "PBE0-D3(BJ)": -133.2, "r²SCAN-D4": -148.8, "ωB97M(2)": -145.0, "CCSD(T)": -142.7}, {"member": "SiH4", "note": "It's within the check.", "ωB97M-V": -30.1, "PBE0-D3(BJ)": -25.5, "r²SCAN-D4": -31.5, "ωB97M(2)": -29.1, "CCSD(T)": -30.4}, {"member": "GeH4", "ωB97M-V": 20.3, "PBE0-D3(BJ)": 22.8, "r²SCAN-D4": 18.4, "ωB97M(2)": 18.6, "CCSD(T)": 17.4}], "agreement": {"margin": 4.0, "all methods": {"on_each_member's_sign": {"agree": 6, "disagree": 0}, "on_each_pair's_order": {"agree": 10, "disagree": 1, "too_close_to_tell": 4}}, "PBE0-D3(BJ) against ωB97M-V": {"on_each_member's_sign": {"agree": 6, "disagree": 0}, "on_each_pair's_order": {"agree": 10, "disagree": 0, "too_close_to_tell": 5}, "mean_difference": -0.0667, "mean_absolute_difference_as_percent_of_the_mean_size": 3.2, "mean_absolute_difference_in_changes_between_members_as_percent_of_their_mean_size": 6.6}, "r²SCAN-D4 against ωB97M-V": {"on_each_member's_sign": {"agree": 6, "disagree": 0}, "on_each_pair's_order": {"agree": 10, "disagree": 1, "too_close_to_tell": 4}, "mean_difference": -10.0, "mean_absolute_difference_as_percent_of_the_mean_size": 10.6, "mean_absolute_difference_in_changes_between_members_as_percent_of_their_mean_size": 13.6}, "ωB97M(2) against ωB97M-V": {"on_each_member's_sign": {"agree": 6, "disagree": 0}, "on_each_pair's_order": {"agree": 10, "disagree": 1, "too_close_to_tell": 4}, "mean_difference": -7.03, "mean_absolute_difference_as_percent_of_the_mean_size": 7.8, "mean_absolute_difference_in_changes_between_members_as_percent_of_their_mean_size": 11.8}, "CCSD(T) against ωB97M-V": {"on_each_member's_sign": {"agree": 6, "disagree": 0}, "on_each_pair's_order": {"agree": 10, "disagree": 0, "too_close_to_tell": 5}, "mean_difference": -7.33, "mean_absolute_difference_as_percent_of_the_mean_size": 7.8, "mean_absolute_difference_in_changes_between_members_as_percent_of_their_mean_size": 10.2}}}, {"quantity": "the saddle point's enthalpy over the separate reactants at 298 K, in kJ/mol", "methods_and_checks": ["Single points, in Gaussian bases, on PBE0-D3(BJ) structures, with shared vibrational and spin–orbit terms. CCSD(T) is in a triple-zeta basis, with MP2's correction to quadruple zeta. A member may never have been made. The check that follows covers only the members that are marked as within it. A check on 9 measured activation energies (of β-hydride elimination from alkyls of B, Al and Ga, and of the decay of SiH4, Si2H6 and GeH4) missed its marks, as only 5 gave a saddle in PBE0. With ωB97M-V added for such saddles, 9 of the same cases give one, and ωB97M-V is off by a mean of 10 kJ/mol (6.3%), and most on Si2H6, whose saddle lies under its products. Its changes between like molecules are 83% off, and too few are clear for a verdict. Any complex of the two reactants isn't calculated here. Where a Lewis acid meets a base such as NH3 or H2O, the barrier from their complex can be higher by 100 kJ/mol or more."], "members": [{"member": "TiH4", "note": "The saddle lies below the separate reactants, which first bind to each other.", "ωB97M-V": -24.5, "PBE0-D3(BJ)": -45.4, "r²SCAN-D4": -51.8, "ωB97M(2)": -37.0, "CCSD(T)": -40.6}, {"member": "ZrH4", "note": "The saddle lies below the separate reactants, which first bind to each other.", "ωB97M-V": -21.4, "PBE0-D3(BJ)": -38.5, "r²SCAN-D4": -44.6, "ωB97M(2)": -24.5, "CCSD(T)": -23.3}, {"member": "HfH4", "note": "The saddle lies below the separate reactants, which first bind to each other.", "ωB97M-V": -18.1, "PBE0-D3(BJ)": -33.4, "r²SCAN-D4": -41.5, "ωB97M(2)": -23.9, "CCSD(T)": -21.6}, {"member": "VH4", "note": "The saddle lies below the separate reactants, which first bind to each other. CCSD(T) is unsure for VH4, whose T1 diagnostic is 0.046. Its own record has more doubts.", "ωB97M-V": -41.6, "PBE0-D3(BJ)": -61.2, "r²SCAN-D4": -68.2, "ωB97M(2)": -61.1, "CCSD(T)": -60.7}, {"member": "SiH4", "ωB97M-V": 171.7, "PBE0-D3(BJ)": 156.2, "r²SCAN-D4": 155.8, "ωB97M(2)": 179.0, "CCSD(T)": 181.3}, {"member": "GeH4", "ωB97M-V": 212.7, "PBE0-D3(BJ)": 197.5, "r²SCAN-D4": 198.1, "ωB97M(2)": 218.3, "CCSD(T)": 221.3}], "agreement": {"margin": 4.0, "all methods": {"on_each_member's_sign": {"agree": 6, "disagree": 0}, "on_each_pair's_order": {"agree": 13, "disagree": 0, "too_close_to_tell": 2}}, "PBE0-D3(BJ) against ωB97M-V": {"on_each_member's_sign": {"agree": 6, "disagree": 0}, "on_each_pair's_order": {"agree": 13, "disagree": 0, "too_close_to_tell": 2}, "mean_difference": -17.3, "mean_absolute_difference_as_percent_of_the_mean_size": 21.1, "mean_absolute_difference_in_changes_between_members_as_percent_of_their_mean_size": 2.3}, "r²SCAN-D4 against ωB97M-V": {"on_each_member's_sign": {"agree": 6, "disagree": 0}, "on_each_pair's_order": {"agree": 13, "disagree": 0, "too_close_to_tell": 2}, "mean_difference": -21.8, "mean_absolute_difference_as_percent_of_the_mean_size": 26.7, "mean_absolute_difference_in_changes_between_members_as_percent_of_their_mean_size": 5.1}, "ωB97M(2) against ωB97M-V": {"on_each_member's_sign": {"agree": 6, "disagree": 0}, "on_each_pair's_order": {"agree": 13, "disagree": 0, "too_close_to_tell": 2}, "mean_difference": -4.67, "mean_absolute_difference_as_percent_of_the_mean_size": 11.0, "mean_absolute_difference_in_changes_between_members_as_percent_of_their_mean_size": 10.3}, "CCSD(T) against ωB97M-V": {"on_each_member's_sign": {"agree": 6, "disagree": 0}, "on_each_pair's_order": {"agree": 13, "disagree": 0, "too_close_to_tell": 2}, "mean_difference": -3.73, "mean_absolute_difference_as_percent_of_the_mean_size": 12.0, "mean_absolute_difference_in_changes_between_members_as_percent_of_their_mean_size": 11.8}}}]}